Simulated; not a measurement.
{"formula": "Rb2ZrF6", "space_group": "P-3m1", "property": "relaxed structure and ground state", "method": {"name": "rVV10", "program": "VASP 6.6.1", "in_general": "The crystal is relaxed with density functional theory in VASP, a plane-wave PAW code, using rVV10, a nonlocal van der Waals functional, with spin. DFT starts from a learned potential's guess (PET-MAD or PET-OMat) where that lies near the starting structure, and from the starting structure too where the guess goes far. A few collinear magnetic orders are tried wherever a moment survives, and the relaxation keeps the starting symmetry unless such an order lowers it. All this is at 0 K, for perfectly ordered crystals, without zero-point energy, spin–orbit coupling or a Hubbard U. VASP gives the energies, forces and stresses, and our own optimiser moves the atoms and the cell, with the stress corrected for the finite cutoff."}, "values": {"volume_Å3_per_atom": 17.23, "density_g_per_cm3": 4.03, "formation_energy_eV_per_atom": -3.555, "band_gap_eV": 6.69, "least_direct_gap_eV": 6.7, "magnetic_order": "none"}, "structure": {"cell": {"a": 6.134, "c": 4.759}, "sites": [["Rb", "2d", "1/3", "2/3", 0.3003], ["Zr", "1a", 0, 0, 0], ["F", "6i", 0.1607, 0.8393, 0.7665]], "relaxed_in": "rVV10", "starting_structure": "a measured one from the Crystallography Open Database", "before_relaxation": {"space_group": "P-3m1", "cell": {"a": 6.16, "c": 4.82}, "sites": [["Rb", "2d", "1/3", "2/3", 0.309], ["Zr", "1a", 0, 0, 0], ["F", "6i", 0.167, 0.833, 0.794]]}}, "measured": ["Measured at an unlisted temperature: a = 6.160 Å and c = 4.820 Å (Bode and Teufer, Zeitschrift für anorganische und allgemeine Chemie 283, 18, 1956; COD 1534286). The relaxed volume is 2.1% smaller. In the measured cell, the relaxed fractional coordinates put every atom within 0.15 Å of its measured place."], "notes_on_the_results": {"notes": ["Relaxed Rb₂ZrF₆: space group P-3m1, 9 atoms in the primitive cell, 17.23 Å³ per atom, 4.03 g/cm³", "Neighbours: Rb has 12 F (3 at 2.88, 6 at 3.08 and 3 at 3.13 Å) [RbF₁₂ anticuboctahedron]. Zr has 6 F at 2.04 Å [ZrF₆ octahedron, angles 87 to 93°]. F has 1 Zr at 2.04 Å and 4 Rb (1 at 2.88, 2 at 3.08 and 1 at 3.13 Å). The shortest Rb–Zr distance is 3.82 Å.", "Formation energy: −3.555 eV per atom, from bcc Rb (space group Im-3m), hcp Zr (space group P6_3/mmc) and F₂ molecules.", "Magnetism: no moments survive from a start with parallel spins.", "Band gap (rVV10): 6.69 eV, indirect, from a point near k = (0, 0.27, 0.33) to Γ. The least direct gap is 6.70 eV, at Γ. Here k is in the reciprocal axes of the conventional cell."]}, "run_times": {"this_calculation": ["VASP, rVV10 single point, 2 runs (9 atoms): 32 s (36 k-points, spin-polarised, light settings) and 67 s (175 k-points) on 16 vCPUs (Intel Xeon).", "The learned potential PET-OMat, finite-difference Hessian to precondition DFT's relaxation (9 atoms): 8 s on 4 vCPUs (AMD EPYC).", "VASP, rVV10 relaxation (9 atoms, 36 k-points, 4 steps): 1.8 min on 16 vCPUs (Intel Xeon).", "VASP, rVV10 single point with band energies (9 atoms, 80 k-points, bands at 84 k-points): 1.7 min on 16 vCPUs (Intel Xeon).", "Together these used 83 vCPU-minutes."]}}